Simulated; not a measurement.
{"formula": "Mg2Zr2CuAgAu2", "space_group": "P-4m2", "property": "Bader charges", "method": {"name": "r²SCAN, with Bader's analysis of the density", "program": "our DFT code", "known_error": "In our tests on over 100 crystals, our DFT code's and VASP's mean charges of an element differed by 0.01 e in the median, and by about 0.3 e at most, in perchlorates, where our DFT code's match a calculation with all the electrons."}, "notes": ["Sites are numbered by element in the order of the structure's list, and are given only where an element's atoms differ by 0.05 e or more.", "A Bader charge is not an oxidation state: in a salt it's usually smaller, and in an alloy it also counts how the atoms share the space.", "Our own script averages the atoms' charges, and gives any maximum of the density on a bond between two like atoms of a non-metal or metalloid to those atoms.", "Electrons between the atoms, as in an electride, count as an atom's unless the density has a maximum there.", "The values leave out spin–orbit coupling."], "structure": {"cell": {"a": 4.669, "c": 6.641}, "sites": [["Mg", "2g", 0, 0.5, 0.2478], ["Zr", "2g", 0, 0.5, 0.7615], ["Cu", "1a", 0, 0, 0], ["Ag", "1c", 0.5, 0.5, 0.5], ["Au", "1b", 0.5, 0.5, 0], ["Au", "1d", 0, 0, 0.5]], "relaxed_in": "r²SCAN", "starting_structure": "a calculated one from the Open Quantum Materials Database"}, "values": {"mean_charges_e": {"Mg": 1.58, "Zr": 1.59, "Cu": -1.06, "Ag": -1.11, "Au": -2.08}, "charges_of_unlike_sites_e": {"Au1": -2.16, "Au2": -2.01}, "mean_basin_volumes_Å3": {"Mg": 5.8, "Zr": 14.8, "Cu": 20.6, "Ag": 23.7, "Au": 29.7}}, "ground_state": {"method": "r²SCAN", "program": "our DFT code", "energy_above_hull_meV_per_atom": 6, "magnetic_order": "none"}, "run_times": {"this_property": ["Our DFT code, r²SCAN single point with Bader charges (8 atoms, 640 k-points): 41 s on 4 vCPUs (AMD EPYC)."]}}